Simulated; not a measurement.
{"formula": "Cu4Se3S", "space_group": "Pmn2_1", "property": "band gap", "method": {"name": "HSE06, without phonons or spin–orbit coupling", "program": "dft", "known_error": "In our tests HSE06 closed several narrow gaps, of up to 0.3 eV, and an optical one of 0.75 eV. A zero can also be false where the real crystal has a lower symmetry."}, "notes": ["The calculation keeps the crystal's symmetry, so it could miss a gap that needs orbitals or charges to order, or atoms to pair."], "structure": {"cell": {"a": 7.463, "b": 6.389, "c": 6.485}, "sites": [["Cu", "2a", 0, 0.1487, 0], ["Cu", "2a", 0, 0.8306, 0.4808], ["Cu", "4b", 0.2394, 0.6756, 0.9993], ["Se", "2a", 0, 0.1655, 0.6366], ["Se", "4b", 0.2506, 0.6677, 0.6367], ["S", "2a", 0, 0.8292, 0.1382]], "relaxed_in": "r²SCAN", "starting_structure": "a calculated one from the Alexandria database"}, "values": {"band_gap_eV": 0.0}, "ground_state": {"method": "r²SCAN", "program": "dft", "energy_above_hull_meV_per_atom": 34, "band_gap_eV": 0.0, "magnetic_order": "none"}, "run_times": {"this_property": ["HSE06 single point with band energies (16 atoms, 54 k-points, bands at 13 k-points): 4.8 min on 16 vCPUs (Intel Xeon).", "HSE06 single point (16 atoms, 54 k-points): 78 s on 16 vCPUs (Intel Xeon).", "Together these used 98 vCPU-minutes."]}}